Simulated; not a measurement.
{"series": "Impurities in place of O in the middle of the oxide, in a stack of amorphous Al₂O₃ between Mo(110) electrodes with 6.2 more O per nm², by the element", "what_changes": "the element", "about": "These values are gathered from the members' own records, and the series may have further members that aren't given here. A pair of members is compared in the methods that have both. The methods disagree on it if two put it in opposite orders, each by more than any stated margin, and it's otherwise too close to tell if one is within that margin. Signs are counted likewise. A percentage is null where the mean size is within the margin. Agreement between methods doesn't show that they're right.", "quantities": [{"quantity": "the formation energy at the electrode's Fermi level, with atoms from their elements, in eV", "methods_and_checks": ["Plane-wave PAW DFT, with waves that fade out about a cutoff of 510 eV and end at 561, a shifted 2×2×1 k-mesh and 0.2 eV of Gaussian smearing, extrapolated to none. The meta-GGA r²SCAN relaxed all the atoms, and so did the screened hybrid HSE06 for a defect that was put over 3.5 Å into the oxide. The other values, with the meta-GGA LAK's and the GGA PBEsol's, are single points on r²SCAN's structures. Each functional's last run had a search for lower electronic states, and a free spin unless a note says otherwise. A hybrid gives the oxide the widest gap of these, and is the least suited to the metal. Against 10 measured barriers for electrons, in stacks with stoichiometric interfaces, HSE06 was 1.34 eV off on average (42% of their size), mostly too low. That failed our check, as it did no better between like cases than predicting no change. Against 8 measured barriers for electrons, in stacks with oxidised interfaces, HSE06 was 0.80 eV off on average (25% of their size), mostly too low. That failed our check, as it did no better between like cases than predicting no change. A defect's shift of the barrier had the measured sign in 9 of 9 cases in HSE06, as a median over sites, though 7 of those medians were under 0.1 eV. No formation energy or size of a shift was checked. The cell is neutral, so any charge on the defect comes from the electrodes, whose Fermi level sets it. Every value is for this cell's 8.9 × 10¹³ defects per cm², with no correction to a lone defect. Inside the oxide that density favours smaller charges, lowers a positive defect's levels and raises a negative one's. No value has vibrations or temperature. The site lies 9.0 Å from the electrode's outer plane at interface 1, in the amorphous Al₂O₃, where O85 had three Al."], "members": [{"member": "C", "note": "Its charge state is −1 in HSE06, LAK and r²SCAN. By a continuum model that is good to about a factor of two, with a charge of −1 its periodic copies raise the formation energy by roughly 0.1 eV, against a lone defect's between the same electrodes.", "HSE06": 7.93, "LAK": 8.03, "r²SCAN": 7.98}, {"member": "Cl", "note": "Its charge state is +1 in HSE06, LAK and r²SCAN. In HSE06 and r²SCAN the bonding also changed over 5 Å from the defect (O115–Al122), which is particular to this model, and the bands' shifts include that dipole. By a continuum model that is good to about a factor of two, with a charge of +1 its periodic copies raise the formation energy by roughly 0.1 eV, against a lone defect's between the same electrodes.", "HSE06": 4.21, "LAK": 4.55, "r²SCAN": 4.37}, {"member": "H", "note": "Its charge state is +1 in HSE06, LAK and r²SCAN. In HSE06 and r²SCAN the bonding also changed over 5 Å from the defect (Al120–O193), which is particular to this model, and the bands' shifts include that dipole. By a continuum model that is good to about a factor of two, with a charge of +1 its periodic copies raise the formation energy by roughly 0.1 eV, against a lone defect's between the same electrodes.", "HSE06": 5.93, "LAK": 6.24, "r²SCAN": 6.17}, {"member": "N", "note": "Its charge state is −1 in HSE06, LAK and r²SCAN. By a continuum model that is good to about a factor of two, with a charge of −1 its periodic copies raise the formation energy by roughly 0.1 eV, against a lone defect's between the same electrodes.", "HSE06": 3.93, "LAK": 3.96, "r²SCAN": 3.92}], "agreement": {"margin": 0.05, "all methods": {"on_each_member's_sign": {"agree": 4, "disagree": 0}, "on_each_pair's_order": {"agree": 6, "disagree": 0}}, "LAK against HSE06": {"on_each_member's_sign": {"agree": 4, "disagree": 0}, "on_each_pair's_order": {"agree": 6, "disagree": 0}, "mean_difference": 0.195, "mean_absolute_difference_as_percent_of_the_mean_size": 3.5, "mean_absolute_difference_in_changes_between_members_as_percent_of_their_mean_size": 8.3}, "r²SCAN against HSE06": {"on_each_member's_sign": {"agree": 4, "disagree": 0}, "on_each_pair's_order": {"agree": 6, "disagree": 0}, "mean_difference": 0.11, "mean_absolute_difference_as_percent_of_the_mean_size": 2.1, "mean_absolute_difference_in_changes_between_members_as_percent_of_their_mean_size": 6.3}}}]}